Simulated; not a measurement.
{"formula": "Ag2CuPS4", "space_group": "I-4", "property": "point defect", "of": {"defect": "S vacancy"}, "method": {"name": "DD-RSH-CAM supercell at one k-point, with the atoms held where r²SCAN left them after a search in PBEsol, and corrected for its size", "program": "VASP 6.6.1, with our DFT code for the band gap and the permittivities, and pydefect 0.10.1 for the correction", "known_error": "Seven anion vacancies' levels were 0.2 eV from measured ones on average."}, "notes": ["Charges from +2 to 0 were calculated, in a supercell of 48 atoms whose images lie 10.2 Å apart. There, at one mean-value k-point, away from Γ, VASP relaxed seven defect structures with PBEsol, and then, with r²SCAN, the best at each charge that the defect held. A relaxation stops, often at its first step in the second functional, once it is predicted to gain under 4 meV more in the first or 8 meV in the second, and that gain is counted. One that runs out of steps may have up to 50 meV left. The size correction (after Kumagai and Oba) uses a static permittivity taken as 9.2 to 10.2 by axis. In our DFT code's perturbation theory with r²SCAN a polar vibration is too near zero in frequency to fix the permittivity, and that vibration is taken as real and very soft.", "The remaining notes are on the crystal's structure and ground state.", "r²SCAN puts Cu's and Ag's filled d levels too high, so such a compound's gap is typically 0.6 to 1.1 eV too narrow, and can close."], "caution": "Some of these results are doubtful; see the notes after them.", "structure": {"cell": {"a": 5.645, "c": 10.004}, "sites": [["Ag", "2a", 0, 0, 0], ["Ag", "2c", 0, 0.5, 0.25], ["Cu", "2b", 0, 0, 0.5], ["P", "2d", 0, 0.5, 0.75], ["S", "8g", 0.1927, 0.27, 0.6307]], "relaxed_in": "r²SCAN", "starting_structure": "a calculated one from the Alexandria database"}, "values": {"stable_charges": null, "transition_levels": null}, "ground_state": {"method": "r²SCAN", "program": "our DFT code", "energy_above_hull_meV_per_atom": 7, "magnetic_order": "none"}, "notes_on_the_results": {"notes": ["VASP then ran DD-RSH-CAM on two of the defect's structures and on the perfect cell, with the atoms held. Those are the states that were stable in r²SCAN or might become so, and the hybrid hasn't tested any other charge. The valence-band top is the perfect cell's highest level, moved by r²SCAN's step from its k-point to the true top, and the gap of 2.8 eV is DD-RSH-CAM's by our DFT code. DD-RSH-CAM's share of exact exchange falls from 100% at short range to 14% at long range, which is the inverse of the crystal's electronic permittivity, and is half way between at 0.4 Å. In our tests DD-RSH-CAM gives Cu₂O its measured gap, but makes those of CuCl, CuBr and CuI 0.5 to 0.8 eV too wide.", "Its levels in DD-RSH-CAM aren't settled, since at a charge of +2 a carrier has a wide orbital, which in so small a cell gains up to 0.3 eV too much by exchange with itself.", "Counting from the valence-band top, the study from r²SCAN's energies, in HSE06's gap of 2.3 eV, has no level in the gap.", "These further numbers aren't settled. By DD-RSH-CAM's own states, at +2 and 0, (+2/0) lies 0.44 eV above the valence-band top. The energy of so spread a hole depends on the cell. At its one k-point, the perfect crystal's highest filled level lies 0.08 eV below the valence-band top, and the hole gains up to 0.25 eV by exchange with itself."]}, "run_times": {"this_property": ["Our DFT code, r²SCAN DFPT permittivity and Born charges with their ground state (8 atoms, 5×5×5 k-mesh, further k-points of its own for the field's response): 14 s on 16 vCPUs (AMD EPYC).", "Our DFT code, RPA@r²SCAN dielectric matrix at one q-point with its ground state (8 atoms, 4 k-points, 665 empty bands, 150 eV screening cutoff): 10 s on 16 vCPUs (AMD EPYC).", "Our DFT code, DD-RSH-CAM single point (8 atoms, 4×4×4 k-mesh): 24 s on 16 vCPUs (AMD EPYC).", "Our DFT code, DD-RSH-CAM's screened stand-in single point with band energies (8 atoms, 4×4×4 k-mesh, bands at 1 k-point): 37 s on 16 vCPUs (AMD EPYC).", "Our DFT code, r²SCAN single point (8 atoms, 4×4×4 k-mesh): 7 s on 4 vCPUs (AMD EPYC).", "Our DFT code, HSE06 single point with band energies (8 atoms, 4×4×4 k-mesh, bands at 1 k-point): 34 s on 16 vCPUs (AMD EPYC).", "Our DFT code, r²SCAN single point with band energies (8 atoms, 5×5×5 k-mesh, bands at 4 k-points): 8 s on 4 vCPUs (AMD EPYC).", "Our DFT code, r²SCAN DFPT Γ-point phonons, permittivity and Born charges with their ground state (8 atoms, 5×5×5 k-mesh, further k-points of its own for the field's response): 31 s on 16 vCPUs (AMD EPYC).", "pydefect, finite-size charge corrections, 7 runs: 2 to 3 s each on 4 vCPUs (AMD EPYC), summing to 15 s.", "Its runs, timed or not, include those on the perfect crystal, and the semilocal search for the defect's structures."]}}